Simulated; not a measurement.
{"formula": "RbNa2TmF6", "space_group": "R3", "property": "point defect", "of": {"defect": "interstitial H"}, "method": {"name": "r²SCAN supercell at one k-point, searched from several starting structures in PBEsol, relaxed in VASP, given its energies by single points in our DFT code, corrected for its size, and set against HSE06's band edges", "program": "VASP 6.6.1 for the supercells' structures, with our DFT code for their energies, our DFT code for the band edges and the permittivity, and pydefect 0.10.1 for the correction", "known_error": "Hydrogen's levels were 0.07 eV from measured ones on average in eight semiconductors, though in wide gaps it came out deep where a shallow state is also seen; formation energies were 0.5 eV off for Schottky and Frenkel pairs, nearly all in halides, and a like calculation of neutral oxygen vacancies was 0.8 eV off. All those tests but the oxygen vacancies' had VASP's energies for the supercells, and not our DFT code's. The cells weren't relaxed again in our DFT code, which would usually change the energies only slightly."}, "notes": ["Charges from +1 to −1 were calculated, in a supercell of 60 atoms whose images lie 10.5 Å apart. There, at one mean-value k-point, away from Γ, VASP relaxed twelve defect structures with PBEsol, and then, with r²SCAN, the best at each charge that the defect held. A relaxation stops, often at its first step in the second functional, once it is predicted to gain under 4 meV more in the first or 8 meV in the second, and that gain is counted. One that runs out of steps may have up to 50 meV left. The size correction (after Kumagai and Oba) uses a static permittivity of 4.9 to 5.9 by axis.", "Aligned by the mean electrostatic potential, HSE06's valence-band top lies 1.05 eV below r²SCAN's, and its conduction-band bottom 0.28 eV above r²SCAN's, whose gap is 7.19 eV with the supercell's settings. The 4f electrons of Tm are held in the core, so any band edge, level or trapping that they would bring is left out. Unless it is said below, a deep level stays put while those edges move, so its depth changes by that edge's shift.", "Only its likeliest places were calculated, so a lower one may have been missed. Only the nearest neighbours are listed, so longer bonds may be left out. HSE06 often makes so wide a gap too narrow, by a few tenths of an eV or, in the widest, by over 2 eV, so levels may lie further from one edge or both than is given, and one just inside the true gap may be missed. The edges' error also passes into the formation energies of charged states, and of those with a shallow or localised carrier.", "The remaining notes are on the crystal's structure and ground state.", "Tm is calculated as trivalent, with its 4f electrons held in the core, so their moment and levels are left out. Its PAW file is pslibrary's, regenerated with an added f projector that was set by agreement with VASP.", "Tm's empty 4f level may really lie below the conduction band, and narrow the gap.", "The gap in r²SCAN is usually too narrow, unless a real 4f level lies inside it."], "values": {"host_band_gap_eV": 8.53, "stable_charges": [1, -1], "transition_levels": [{"charges": "+1/-1", "above_valence_band_eV": 5.93, "below_conduction_band_eV": 2.59}], "formation_energy_with_fermi_level_at_valence_band_top_eV": {"+1": -3.48, "0": 3.29, "-1": 8.38}, "formation_energy_with_fermi_level_in_mid_gap_eV": 0.78, "growth_for_these_energies": {"favours_the_defect": "most", "chemical_potentials_from_elements_at_0_K_eV": {"H": -0.71}, "in_equilibrium_with": ["H₂ gas at 1000 K and 1 bar"]}}, "structure": {"cell": {"a": 5.939, "c": 15.835}, "sites": [["Rb", "3a", 0, 0, 0], ["Na", "3a", 0, 0, 0.2176], ["Na", "3a", 0, 0, 0.7309], ["Tm", "3a", 0, 0, 0.5267], ["F", "9b", 0.0112, 0.3436, 0.1335], ["F", "9b", 0.1182, 0.7482, 0.2845]], "relaxed_in": "r²SCAN", "starting_structure": "a calculated one from the Alexandria database"}, "ground_state": {"method": "r²SCAN", "program": "our DFT code", "energy_above_hull_meV_per_atom": 58, "magnetic_order_without_4f_moments": "none"}, "notes_on_the_results": {"notes": ["The formation energies and levels are from single points in our DFT code with r²SCAN, at the same k-point, on the structures that VASP relaxed: the perfect cell's and the defect's at charges of +1, 0 and −1. The elements' energies are our DFT code's too, as the chemical potentials are. The structures, the spins and the orbitals that decide which states count are VASP's. So are r²SCAN's own gap and band edges above. Our DFT code holds the 4f electrons of Tm in the core too, with an f projector that was set by agreement with VASP.", "The level (+1/−1) takes more than one electron at once (negative U), and there the charge 0 lies 0.83 eV higher.", "At a charge of +1, it has 2 F at 1.14 Å, and one F atom has moved 0.9 Å towards it. At a charge of −1, it has 1 Tm at 2.10 Å, 2 Na at 2.22 Å and 2 F at 2.52 Å, and 2 F atoms have moved 0.7 to 0.8 Å away from it.", "H₂ is taken as no richer than at 1000 K and 1 bar, and all else is at 0 K. Steam and hydrogen's other gaseous compounds are counted only as solids at 0 K, so in a crystal that hydrogen reduces easily the true formation energy is higher. With the Fermi level less than 3.48 eV above the valence-band top, or less than 0.14 eV below the conduction-band bottom, its energy is below zero, so it would form until it had pushed the Fermi level back."]}, "run_times": {"this_property": ["Our DFT code, r²SCAN single point (10 atoms, 4×4×4 k-mesh): 9 s on 4 vCPUs (Intel Xeon).", "Our DFT code, HSE06 single point with band energies (10 atoms, 50 k-points, bands at 1 k-point): 34 s on 16 vCPUs (Intel Xeon).", "Our DFT code, r²SCAN single point with band energies (10 atoms, 5×5×5 k-mesh, bands at 4 k-points): 14 s on 4 vCPUs (Intel Xeon).", "Our DFT code, r²SCAN DFPT Γ-point phonons, permittivity and Born charges with their ground state (10 atoms, 4×4×4 k-mesh): 2.7 min on 16 vCPUs (Intel Xeon).", "pydefect, finite-size charge corrections, 12 runs: 2 s each on 4 vCPUs (Intel Xeon), summing to 24 s.", "Our DFT code, r²SCAN single point, 4 runs (1 k-point): from 15 s (60 atoms) to 29 s (61 atoms, spin-polarised) on 16 vCPUs (Intel Xeon), summing to 76 s.", "Its runs, timed or not, include those on the perfect crystal, and any on an element, but not those behind its hull of competing phases."]}}